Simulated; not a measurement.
{"material": "amorphous Si₅₅B₃₈K₇ oxide", "family": "silicate glasses and oxynitrides", "design": {"base": "Si", "second": "B", "second_percent": 38, "third": "K", "third_percent": 7, "fourth": null, "fourth_percent": 0, "nitrogen": 0}, "nominal_atomic_percent": {"B": 14.05, "K": 2.59, "O": 63.03, "Si": 20.33}, "method": "One cell of this glass, which learned potentials quenched from the melt and DFT then relaxed. One cell's values scatter about the glass's. Springs kept the hot anions from pairing. So fast a quench leaves more disorder than a real glass has, and the composition may really crystallise or unmix. VASP then calculated the cells in r²SCAN+rVV10 at one k-point, without spin. A cell counts as relaxed if no force is over 0.15 eV/Å. A learned potential proposes how the ions follow a strain or a field, and directions in which it slides are pinned. That can leave one cell's modulus a fifth too high. The moduli are Voigt's averages, an upper bound. Neighbours are counted within 1.32 times the cation's usual distance to its three nearest anions, and their means are over the cations. The mean bond length averages each kind of bond's median. The formation energy is from the elements' crystals and molecules, whose runs had their own cutoff and k-meshes, with no correction. The electrons' responses are plain r²SCAN's. The spectrum is of independent electrons on a finer mesh, with the empty bands raised by HSE06's shift. Tauc's line is fitted where α is 30,000 to 200,000 per cm, and no gap is given where it ends well below the cells' lowest transitions. The index is at 633 nm, from ε∞ in a finite field, with that spectrum's dispersion.", "check_against_measurements": {"summary": "Against measurements on dense films and bulk glasses of oxides and oxynitrides, this method's mean error, and its root-mean-square error in a change, were: density 1% low and 5% (45 cases); Young's modulus 18% low and 21% (29 cases); index 1% high and 3% (34 cases); dielectric constant κ 3% low and 37% (76 cases); Tauc gap 13% low and 23% (31 cases, and 1 with no value). Over amorphous materials of all sorts, they were 1% high and 2% for 50 bond lengths, and 1% high and 13% for 53 coordination numbers. No formation energy or thermal conductivity was compared.", "properties": {"density": {"bar": "met", "least_change_taken_as_resolved": "12%"}, "Young's modulus": {"bar": "missed, with an error in a change of 21% (23% among films), against a bar of 11% and 64% for predicting no change", "least_change_taken_as_resolved": "26%"}, "refractive index": {"bar": "missed, with an error in a change of 4.1% among films, against a bar of 3.5% and 19% for predicting no change", "least_change_taken_as_resolved": "7%"}, "dielectric constant κ": {"bar": "missed, with an error in a change of 37% (45% among films), against a bar of 15% and 90% for predicting no change", "least_change_taken_as_resolved": "57%"}, "Tauc gap": {"bar": "missed, with an error in a change of 23%, against a bar of 9% and 39% for predicting no change", "least_change_taken_as_resolved": "26%"}, "mean bond length": {"bar": "missed, with an error in a change of 2.7% among films, against a bar of 2% and 22% for predicting no change", "least_change_taken_as_resolved": "4%"}, "mean coordination number": {"bar": "missed, with an error in a change of 13% (15% among films), against a bar of 10% and 69% for predicting no change", "least_change_taken_as_resolved": "17%"}}}, "atoms_in_the_cell": {"B": 14, "K": 2, "O": 62, "Si": 20}, "density_g_per_cm3": 2.078, "youngs_modulus_gpa": 33.307, "mean_coordination": 3.722, "mean_bond_length_angstrom": 1.67, "formation_energy_ev_per_atom": -2.796, "static_dielectric_constant": 4.082, "refractive_index": 1.461, "tauc_gap_ev": 7.85, "bulk_modulus_gpa": 16.337, "shear_modulus_gpa": 14.354, "electronic_dielectric_constant": 2.111, "hse06_gap_between_levels_at_gamma_ev": 5.22, "failures": [], "structure_from_the_learned_potential": {"cubic_cell_side_angstrom": 11.28, "positions_angstrom": {"B": [[11.119, 7.821, 9.148], [8.9, 8.493, 4.081], [4.7, 7.941, 2.983], [0.805, 0.634, 7.63], [8.636, 5.939, 1.201], [4.755, 7.461, 10.425], [3.384, 7.435, 6.635], [10.025, 7.608, 0.089], [8.452, 2.475, 6.707], [9.136, 4.712, 10.413], [2.21, 2.263, 11.153], [7.902, 5.072, 3.51], [4.892, 9.939, 10.213], [10.905, 2.366, 6.465]], "K": [[11.136, 1.825, 2.463], [6.09, 2.528, 10.266]], "O": [[10.358, 4.285, 9.978], [6.235, 10.948, 4.935], [2.755, 9.399, 8.638], [7.56, 1.629, 3.837], [4.893, 8.749, 10.889], [0.98, 2.846, 11.218], [0.252, 9.107, 9.336], [4.455, 11.051, 10.907], [4.231, 8.51, 6.745], [5.061, 7.147, 9.138], [0.54, 5.377, 0.624], [8.614, 5.131, 4.679], [2.673, 10.087, 4.644], [8.893, 1.106, 1.514], [6.814, 4.263, 3.41], [6.504, 2.302, 1.569], [3.346, 8.118, 3.053], [10.055, 8.295, 3.408], [0.235, 7.079, 8.089], [8.111, 4.966, 9.54], [5.221, 10.048, 8.877], [3.172, 2.662, 10.249], [11.057, 1.524, 7.544], [1.374, 5.113, 6.764], [8.857, 7.171, 0.656], [6.382, 5.476, 7.635], [5.482, 2.182, 5.493], [10.225, 7.301, 10.042], [1.689, 4.738, 9.599], [1.036, 9.398, 2.731], [3.889, 11.078, 6.836], [3.11, 1.309, 4.782], [3.899, 6.21, 6.972], [5.252, 4.506, 1.225], [8.908, 5.868, 7.125], [4.31, 4.546, 8.923], [9.662, 2.772, 6.132], [2.479, 3.01, 7.733], [2.075, 7.559, 6.252], [1.359, 0.147, 6.476], [0.712, 2.816, 5.769], [1.986, 10.193, 11.025], [8.27, 5.909, 2.498], [5.549, 8.876, 3.462], [7.875, 3.365, 7.561], [8.56, 7.698, 5.152], [4.245, 6.516, 11.235], [3.25, 3.782, 5.375], [0.813, 4.082, 2.982], [4.524, 2.977, 3.212], [3.308, 10.517, 2.059], [10.872, 6.573, 5.593], [0.774, 6.786, 2.734], [1.17, 0.225, 8.883], [8.847, 4.795, 0.478], [5.153, 6.779, 2.436], [7.771, 1.332, 6.416], [8.102, 9.516, 3.725], [10.927, 8.287, 0.838], [6.593, 11.058, 2.303], [2.512, 1.268, 0.74], [2.852, 5.422, 1.879]], "Si": [[9.268, 6.307, 5.597], [1.538, 10.045, 9.48], [1.953, 3.692, 6.332], [7.876, 4.944, 7.931], [5.808, 3.509, 2.38], [6.602, 10.078, 3.59], [7.531, 1.155, 2.236], [6.746, 1.196, 5.164], [4.114, 2.578, 4.713], [0.029, 8.164, 2.425], [0.541, 4.343, 10.693], [1.226, 5.324, 2.159], [0.806, 6.6, 6.655], [4.31, 5.821, 1.416], [2.767, 0.023, 5.68], [4.073, 9.766, 7.752], [3.1, 11.053, 0.565], [2.89, 3.781, 9.091], [4.926, 5.85, 8.168], [2.582, 9.541, 3.139]]}}, "structure_relaxed_by_dft": {"cubic_cell_side_angstrom": 11.252, "positions_angstrom": {"B": [[11.102, 7.825, 9.117], [8.879, 8.501, 4.094], [4.701, 7.882, 2.994], [0.825, 0.685, 7.651], [8.601, 5.956, 1.206], [4.717, 7.431, 10.398], [3.386, 7.442, 6.6], [10.007, 7.613, 0.082], [8.426, 2.441, 6.678], [9.099, 4.699, 10.404], [2.218, 2.25, 11.141], [7.878, 5.048, 3.483], [4.904, 9.909, 10.209], [10.889, 2.382, 6.444]], "K": [[11.088, 1.821, 2.52], [5.989, 2.298, 10.152]], "O": [[10.318, 4.245, 9.977], [6.131, 10.937, 4.91], [2.766, 9.4, 8.635], [7.51, 1.599, 3.801], [4.871, 8.715, 10.874], [0.986, 2.831, 11.227], [0.267, 9.108, 9.324], [4.489, 11.029, 10.912], [4.227, 8.524, 6.723], [5.056, 7.117, 9.116], [0.521, 5.363, 0.635], [8.595, 5.079, 4.654], [2.676, 10.077, 4.67], [8.88, 1.032, 1.502], [6.804, 4.224, 3.347], [6.487, 2.257, 1.515], [3.352, 8.092, 3.106], [10.016, 8.334, 3.38], [0.239, 7.098, 8.045], [8.091, 4.969, 9.517], [5.235, 10.029, 8.87], [3.152, 2.625, 10.193], [11.067, 1.597, 7.565], [1.383, 5.119, 6.759], [8.837, 7.183, 0.655], [6.371, 5.438, 7.592], [5.463, 2.222, 5.47], [10.216, 7.289, 10.012], [1.666, 4.702, 9.572], [1.05, 9.397, 2.741], [3.894, 11.098, 6.852], [3.096, 1.329, 4.778], [3.908, 6.217, 6.935], [5.219, 4.47, 1.171], [8.899, 5.828, 7.095], [4.286, 4.539, 8.894], [9.63, 2.707, 6.08], [2.493, 3.003, 7.667], [2.076, 7.561, 6.209], [1.36, 0.179, 6.491], [0.708, 2.835, 5.729], [2.019, 10.177, 11.025], [8.235, 5.927, 2.504], [5.588, 8.787, 3.465], [7.887, 3.332, 7.558], [8.537, 7.652, 5.124], [4.171, 6.494, 11.196], [3.24, 3.819, 5.307], [0.766, 4.097, 3.035], [4.514, 2.94, 3.158], [3.345, 10.479, 2.089], [10.851, 6.549, 5.552], [0.767, 6.792, 2.729], [1.195, 0.262, 8.9], [8.807, 4.806, 0.492], [5.118, 6.724, 2.41], [7.717, 1.31, 6.386], [8.084, 9.559, 3.823], [10.918, 8.285, 0.831], [6.554, 10.992, 2.287], [2.557, 1.278, 0.774], [2.819, 5.37, 1.879]], "Si": [[9.251, 6.262, 5.564], [1.549, 10.045, 9.483], [1.952, 3.712, 6.276], [7.863, 4.914, 7.912], [5.796, 3.473, 2.317], [6.568, 10.044, 3.599], [7.506, 1.108, 2.201], [6.692, 1.196, 5.133], [4.097, 2.599, 4.67], [0.032, 8.173, 2.422], [0.53, 4.317, 10.685], [1.194, 5.311, 2.179], [0.808, 6.604, 6.62], [4.265, 5.776, 1.388], [2.766, 0.052, 5.693], [4.081, 9.766, 7.745], [3.132, 11.03, 0.599], [2.873, 3.76, 9.046], [4.921, 5.832, 8.134], [2.594, 9.518, 3.169]]}}, "run_times": ["melt and quench on the learned potential PET-MAD-S 1.6 (with VASP's single points, to correct its pressure), 6 runs (97 to 102 atoms): 4,079 to 6,025 s each on 4 vCPUs (AMD EPYC, Intel Xeon).", "r²SCAN+rVV10 relaxation in VASP, 6 runs (97 to 102 atoms): 305 to 614 s each on 16 vCPUs (AMD EPYC, Intel Xeon).", "r²SCAN response to a field in VASP, 4 runs (97 to 102 atoms): 855 to 1,726 s each on 16 vCPUs (AMD EPYC, Intel Xeon).", "r²SCAN response to a field in VASP (again, by damped steps, as the Born charges had missed their sum rule), 3 runs (97 to 102 atoms): 949 to 1,409 s each on 16 vCPUs (AMD EPYC, Intel Xeon).", "r²SCAN+rVV10 force constants in VASP, 4 runs (97 to 102 atoms): 455 to 861 s each on 16 vCPUs (AMD EPYC).", "r²SCAN+rVV10 elastic constants in VASP, 6 runs (97 to 102 atoms): 693 to 1,044 s each on 16 vCPUs (AMD EPYC, Intel Xeon).", "HSE06 levels in VASP, 4 runs (97 to 102 atoms): 126 to 183 s each on 16 vCPUs (AMD EPYC, Intel Xeon).", "r²SCAN optical spectrum in VASP, 4 runs (97 to 102 atoms): 366 to 497 s each on 16 vCPUs (AMD EPYC, Intel Xeon)."]}